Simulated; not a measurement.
{"formula": "Cu3N", "space_group": "Pm-3m", "property": "the electronic and static permittivities, Born charges and optical vibrations at Γ", "method": {"name": "the dielectric response, starting from the crystal as relaxed in PBE0", "program": "our DFT code", "run_in": "PBE0", "as_run": ["Our DFT code calculated the response to a field and the vibrations at Γ by perturbation theory in PBE0, for the relaxed crystal."], "by_quantity": ["birefringence: PBE0, of the electrons alone, at long wavelengths; in size", "refractive index: PBE0, of the electrons alone, at long wavelengths"], "in_general": "Perturbation theory gives the electronic permittivity and, except in most magnets, the Born charges. Where it can't take the ground state's functional, another stands in. Harmonic vibrations give the ions' part. Against measurements, r²SCAN's electronic permittivity was typically 5% off (HSE06's 2%), at worst 31% high or 66% low, and the top frequency 3%. Across 120 crystals, r²SCAN's static permittivity was typically 4% off below 20, and 21% above. Our DFT code gives the electrons' response and force constants. A repeat uses VASP. Our own scripts take slopes where runs give only forces or Berry phases, impose symmetry and sum rules, find the modes, and apply Gonze and Lee's formulas."}, "notes": ["Our DFT code calculated the response to a field and the vibrations at Γ by perturbation theory in PBE0, for the relaxed crystal."], "values": {"electronic_permittivity": 7.84, "static_permittivity": 8.2, "refractive_index": 2.8, "birefringence": 0, "lowest_optical_vibration_at_Γ_in_cm⁻¹": 106, "highest_vibration_at_Γ_without_the_longitudinal_shift_in_cm⁻¹": 661, "highest_vibration_at_Γ_with_the_longitudinal_shift_in_cm⁻¹": 677}, "structure": {"cell": {"a": 3.819}, "sites": [["Cu", "3c", 0, 0.5, 0.5], ["N", "1b", 0.5, 0.5, 0.5]], "relaxed_in": "PBE0", "starting_structure": "a measured one from the Crystallography Open Database"}, "notes_on_the_results": {"notes": ["Electronic permittivity ε∞, with the ions held: 7.84. Well below the gap and above the vibrations, the mean gives a refractive index of 2.800.", "Born charges in e, as means over directions: Cu +0.48 (principal values +0.01, +0.01 and +1.42), N −1.45.", "Static permittivity, with the ions free and the cell held: 8.21. Of the 0.37 that the ions add to the mean, 0.37 comes from the vibration at 661 cm⁻¹ (kinetic energy 84% N and 16% Cu). The polar vibrations' mean frequency, weighted by what each adds and taken over inverse squares, is 661 cm⁻¹. That leaves out those under 661 cm⁻¹, which together add under 0.01.", "Optical vibrations at Γ, without the longitudinal shift, in cm⁻¹: 106 (×3), 175* (×3), 661* (×3). Those marked * are infrared-active. The lowest one's kinetic energy is 100% Cu, and the highest one's 84% N and 16% Cu. With the field that a long polar wave brings, the highest frequency in any direction is 677 cm⁻¹."]}, "run_times": {"this_calculation": ["Our DFT code, PBE0 DFPT Γ-point phonons with their ground state (4 atoms, 500 k-points): 1.9 min on 16 vCPUs (AMD EPYC).", "Our DFT code, PBE0 single point (4 atoms, 128 k-points): 5 s on 16 vCPUs (AMD EPYC).", "Our DFT code, PBE0 DFPT permittivity and Born charges with their ground state (4 atoms, 128 k-points): 33 s on 16 vCPUs (AMD EPYC).", "Our DFT code, PBE0 DFPT permittivity and Born charges with their ground state (4 atoms, 9×9×9 k-mesh): 59 s on 32 vCPUs (AMD EPYC).", "Together these used 72 vCPU-minutes."]}}